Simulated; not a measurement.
{"series": "CH3CH(CH3)NCHCH* → CH3C(CH3)NCHCH* + H*, on the clean faces of conductors", "what_changes": "the face", "about": "These values are gathered from the members' own records, and the series may have further members that aren't given here. A pair of members is compared in the methods that have both. The methods disagree on it if two put it in opposite orders, each by more than any stated margin, and it's otherwise too close to tell if one is within that margin. Signs are counted likewise. A percentage is null where the mean size is within the margin. Agreement between methods doesn't show that they're right.", "quantities": [{"quantity": "the reaction's energy, in eV", "methods_and_checks": ["Plane-wave PAW DFT. rev-vdW-DF2 made the structures and vibrations, from starts that learned potentials proposed, and r²SCAN+rVV10, optB88-vdW and RPBE are single points on those structures. optB88-vdW is close kin to rev-vdW-DF2, so their agreement shows little, and RPBE has no dispersion, so it binds large fragments too weakly. A star marks what is adsorbed. Each fragment is alone in its cell on a clean face, where a film that grows is crowded and rough. Energies are electronic, with no zero-point energy unless they say so. Against 9 binding energies of H, O and small molecules on Ru, Rh and Ir, derived from measurements, the mean absolute error was 0.33 eV (29% of the mean size) in rev-vdW-DF2, 0.49 (43%) in r²SCAN+rVV10, 0.33 (29%) in optB88-vdW and 0.29 (25%) in RPBE. In rev-vdW-DF2, all of them were too strong. RPBE's error is mostly that of NH₃ and two alkanes, which it binds too weakly or not at all. In rev-vdW-DF2, 7 differences between them of over 0.2 eV (0.61 on average) were 25% off, and 100% had the right sign. So rev-vdW-DF2 missed our pass mark (0.2 eV and 25%, with differences under 50% off and 85% right in sign). Trends between faces are barely tested. No measured case had a halogen, a precursor or a large ligand, or was on Mo or a compound."], "members": [{"member": "NiAl(100)", "rev-vdW-DF2": 0.27, "r²SCAN+rVV10": 0.31, "optB88-vdW": 0.24, "RPBE": 0.33}, {"member": "NiSi₂(111)", "rev-vdW-DF2": 0.77, "r²SCAN+rVV10": 0.69, "optB88-vdW": 0.83, "RPBE": 1.24}], "agreement": {"margin": 0.05, "all methods but RPBE": {"on_each_member's_sign": {"agree": 2, "disagree": 0}, "on_each_pair's_order": {"agree": 1, "disagree": 0}}, "all methods": {"on_each_member's_sign": {"agree": 2, "disagree": 0}, "on_each_pair's_order": {"agree": 1, "disagree": 0}}, "r²SCAN+rVV10 against rev-vdW-DF2": {"on_each_member's_sign": {"agree": 2, "disagree": 0}, "on_each_pair's_order": {"agree": 1, "disagree": 0}, "mean_difference": -0.02, "mean_absolute_difference_as_percent_of_the_mean_size": 11.5, "mean_absolute_difference_in_changes_between_members_as_percent_of_their_mean_size": 24.0}, "optB88-vdW against rev-vdW-DF2": {"on_each_member's_sign": {"agree": 2, "disagree": 0}, "on_each_pair's_order": {"agree": 1, "disagree": 0}, "mean_difference": 0.015, "mean_absolute_difference_as_percent_of_the_mean_size": 8.7, "mean_absolute_difference_in_changes_between_members_as_percent_of_their_mean_size": 18.0}, "RPBE against rev-vdW-DF2": {"on_each_member's_sign": {"agree": 2, "disagree": 0}, "on_each_pair's_order": {"agree": 1, "disagree": 0}, "mean_difference": 0.265, "mean_absolute_difference_as_percent_of_the_mean_size": 51.0, "mean_absolute_difference_in_changes_between_members_as_percent_of_their_mean_size": 82.0}}}, {"quantity": "the barrier, as the rise from the reactants to the highest of them, the top and the products, in eV", "methods_and_checks": ["Plane-wave PAW DFT. rev-vdW-DF2 made the structures and vibrations, from starts that learned potentials proposed, and r²SCAN+rVV10, optB88-vdW and RPBE are single points on those structures. optB88-vdW is close kin to rev-vdW-DF2, so their agreement shows little, and RPBE has no dispersion, so it binds large fragments too weakly. A star marks what is adsorbed. Each fragment is alone in its cell on a clean face, where a film that grows is crowded and rough. Energies are electronic, with no zero-point energy unless they say so. Against 15 barriers of small molecules on Ru, Rh, Ir and NiAl, derived from measurements (three are those of functionals that match molecular beams, one of them RPBE), the mean absolute error was 0.41 eV (46% of the mean size) in rev-vdW-DF2, 0.50 (55%) in r²SCAN+rVV10, 0.35 (39%) in optB88-vdW and 0.16 (18%) in RPBE. On average rev-vdW-DF2 put the 7 from the gas 0.56 eV (77%) too low, the 5 splittings on the surface 0.29 eV (31%) too low and the 3 recombinations 0.28 eV (22%) too high. In rev-vdW-DF2, 29 differences between them of over 0.2 eV (0.87 on average) were 58% off, and 86% had the right sign. So rev-vdW-DF2 missed our pass mark (0.2 eV and 25%, with differences under 50% off and 85% right in sign). RPBE met it. Trends between faces are barely tested. No measured case had a halogen, a precursor or a large ligand, or was on Mo or a silicide."], "members": [{"member": "NiAl(100)", "rev-vdW-DF2": 0.87, "r²SCAN+rVV10": 0.97, "optB88-vdW": 0.88, "RPBE": 1.11}, {"member": "NiSi₂(111)", "rev-vdW-DF2": 1.4, "r²SCAN+rVV10": 1.47, "optB88-vdW": 1.43, "RPBE": 1.55}], "agreement": {"margin": 0.05, "all methods but RPBE": {"on_each_member's_sign": {"agree": 2, "disagree": 0}, "on_each_pair's_order": {"agree": 1, "disagree": 0}}, "all methods": {"on_each_member's_sign": {"agree": 2, "disagree": 0}, "on_each_pair's_order": {"agree": 1, "disagree": 0}}, "r²SCAN+rVV10 against rev-vdW-DF2": {"on_each_member's_sign": {"agree": 2, "disagree": 0}, "on_each_pair's_order": {"agree": 1, "disagree": 0}, "mean_difference": 0.085, "mean_absolute_difference_as_percent_of_the_mean_size": 7.5, "mean_absolute_difference_in_changes_between_members_as_percent_of_their_mean_size": 5.7}, "optB88-vdW against rev-vdW-DF2": {"on_each_member's_sign": {"agree": 2, "disagree": 0}, "on_each_pair's_order": {"agree": 1, "disagree": 0}, "mean_difference": 0.02, "mean_absolute_difference_as_percent_of_the_mean_size": 1.8, "mean_absolute_difference_in_changes_between_members_as_percent_of_their_mean_size": 3.8}, "RPBE against rev-vdW-DF2": {"on_each_member's_sign": {"agree": 2, "disagree": 0}, "on_each_pair's_order": {"agree": 1, "disagree": 0}, "mean_difference": 0.195, "mean_absolute_difference_as_percent_of_the_mean_size": 17.2, "mean_absolute_difference_in_changes_between_members_as_percent_of_their_mean_size": 17.0}}}]}